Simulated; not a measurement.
{"material": "amorphous SiO₂/largely crystalline HfO₂ with an oxide layer of 75% Dy and 25% Ce", "family": "dipole layers between amorphous silica and largely crystalline hafnia", "design": {"dopant": "Ce", "codopant": "Dy", "share": 75}, "added_cations_1e14_per_cm2": {"Ce": 1.81, "Dy": 5.44}, "method": "Learned potentials made this structure. NEP89 quenched the two films, and PET-MAD relaxed them, and then, with every mass set to 25 u, melted the middle of the stack at 5000 K, held it at 3200 K for 4.5 ps, cooled it to 1400 K in 9 ps and then to 100 K, and relaxed it. r²SCAN in our DFT code at 500 eV (PAW, Γ point, dipole correction) then relaxed it for up to 12 steps, towards 0.12 eV/Å. Atoms tagged 0 stayed where the potentials put them, and those tagged 2 moved as one body. The undoped stacks' and crystalline oxides' values were calculated beforehand in our DFT code, with the same PAW files. A threshold shift is the vacuum step of a blank, which is the same stack with a layer of HfO₂, less this stack's. The learned potential is poor for open 4f shells, so it melted Y in place of Dy, and only the DFT relaxation tells the two apart. There Dy is trivalent, with its 4f electrons held in the core, so their levels are left out of the gap.", "check_against_measurements": "This method missed its check: for six elements, differences between mean shifts were 0.32 V off, where 0.25 was allowed and predicting no change gives 0.44. That supports a large change's direction, and not its size. The other quantities are unchecked. No measured shift was compared for Ce. Measured with Dy alone, in other stacks: about −0.25 V from a 1 nm cap, of which an unknown share reached the interface (Van Elshocht et al., Journal of Vacuum Science and Technology B 27, 209, 2009).", "limits": "There is no silicon channel, gate metal or fixed charge, and the layer was put at the interface by hand. The potentials have no explicit long-range electrostatics. PET-MAD's energies favour large dipoles more than r²SCAN's do, so it probably exaggerates differences between layers. The slab's free faces can set its gap. The melt's height is fixed by an assumed volume for each oxide, which the added thickness mostly repeats.", "note": "This is one small glass. Its step scatters from glass to glass by 0.6 to 1.2 V, depending on the layer, so only the mean of many is a prediction. A state's shares are as our DFT code divides it among the atoms, and another division would give other shares.", "caution": "Some of these results are doubtful; see the notes after them.", "zero_of_the_shifts": "The blank only adds HfO₂ to HfO₂, which should shift nothing, yet its vacuum step lies 0.26 ± 0.05 V from that of the stack with no layer, for an unknown cause. So the zero of these shifts is unsure by about that much, and those from the blank were mostly more negative than the measured ones.", "threshold_shift_of_all_cells_V": {"mean": -0.515, "standard_error": 0.065, "cells": 123, "mean_from_the_stack_with_no_layer": -0.246}, "r2SCAN": {"vacuum_step_hafnia_less_silica_eV": -1.087, "slab_gap_eV": 1.384, "highest_filled_state_shares": {"Si": 0.0, "O": 0.93, "Hf": 0.04, "Dy": 0.02, "Ce": 0.0}, "lowest_empty_state_shares": {"Si": 0.0, "O": 0.04, "Hf": 0.0, "Dy": 0.0, "Ce": 0.95}, "threshold_shift_V": -0.309, "largest_force_left_eV_per_angstrom": 0.536, "dopants": {"Ce": {"effective_coordination_number": 4.29, "oxygen_bond_angstrom": 2.187, "share_of_its_oxygens_on_Si": 0.7, "share_of_its_oxygens_on_Hf": 0.5}, "Dy": {"effective_coordination_number": 5.47, "oxygen_bond_angstrom": 2.272, "share_of_its_oxygens_on_Si": 0.35, "share_of_its_oxygens_on_Hf": 0.65}}, "Si_O_Si_bridges": 42, "oxygens_on_one_Si": 12, "O_O_bonds": 0}, "structure_from_the_learned_potentials": {"cell_angstrom": [10.5, 10.5, 29.0], "elements": "Si O O Si O O O O O O O O O O Si O O O O Si O Si O Si O O O Si O O Si O Si Si O O O O O Si O O Si Si Si Si Si O O O O O O Si Si O O O Si Si Si Si O O O O O O Si Si O O O O Hf O O Hf Hf O O Hf O O O O O Hf Hf O O Hf Hf O O Hf O O O O O Hf O O O Hf Hf Hf O O Hf O O O Hf O O O O O O O O Hf O Hf Hf Hf Hf O O O O O O O O Hf Hf Hf Hf O O O O O Dy Dy O O Dy O Dy O O O O O Ce O Dy O Ce O Dy", "tags": "100111110011010010000000101011011001100100010100000110010011110011111001221221222221111112221121211121212221121212221122112211212111221212221111111111111111111111111", "positions_angstrom": [[6.285, 5.851, 9.557], [6.033, 1.217, 6.164], [3.886, 8.082, 8.48], [5.139, 5.588, 12.44], [3.65, 6.22, 12.876], [1.554, 7.753, 13.805], [10.298, 0.436, 9.51], [7.207, 4.616, 10.1], [4.447, 2.524, 7.89], [1.002, 2.716, 5.127], [9.316, 4.059, 11.755], [7.511, 2.295, 11.029], [8.086, 0.843, 7.85], [1.301, 7.83, 9.494], [3.244, 1.565, 8.42], [6.092, 9.52, 7.696], [4.278, 9.483, 12.705], [9.304, 9.105, 7.899], [6.905, 5.936, 5.892], [1.547, 9.244, 5.731], [5.449, 5.414, 8.143], [9.769, 4.477, 8.36], [0.288, 3.91, 7.259], [2.596, 6.413, 5.854], [2.402, 5.784, 15.17], [10.462, 9.365, 5.452], [7.961, 10.186, 10.116], [6.982, 0.121, 6.866], [7.307, 7.089, 9.409], [5.205, 5.914, 10.821], [2.14, 1.703, 5.742], [9.297, 0.743, 12.0], [7.614, 7.386, 12.766], [4.805, 9.402, 8.667], [7.857, 9.764, 5.798], [9.136, 3.218, 9.168], [6.751, 8.503, 11.993], [8.753, 5.523, 7.669], [1.642, 5.239, 5.256], [2.328, 2.157, 11.376], [5.622, 3.816, 5.991], [9.032, 7.354, 5.835], [8.516, 5.862, 6.105], [7.804, 0.753, 11.364], [4.952, 2.414, 6.34], [10.497, 0.082, 11.102], [9.152, 8.893, 6.263], [4.192, 6.049, 5.834], [2.104, 0.169, 5.19], [2.278, 7.878, 5.149], [9.487, 4.816, 5.244], [3.038, 1.974, 9.948], [1.402, 0.783, 11.493], [5.515, 5.344, 6.507], [2.284, 7.912, 8.231], [3.186, 2.094, 12.714], [2.138, 6.531, 7.409], [2.01, 1.713, 7.378], [8.941, 10.429, 8.818], [2.206, 6.286, 13.639], [0.326, 4.01, 12.353], [8.335, 3.601, 10.534], [3.814, 0.082, 8.258], [1.738, 9.137, 7.334], [10.379, 5.422, 9.53], [6.435, 0.447, 12.206], [5.184, 9.605, 10.222], [1.322, 3.407, 11.217], [5.561, 9.547, 11.794], [0.465, 4.179, 5.669], [3.65, 2.209, 5.392], [8.384, 6.184, 19.322], [7.233, 10.042, 23.807], [1.985, 3.031, 23.824], [7.301, 8.049, 19.769], [1.985, 10.035, 23.812], [4.428, 6.528, 23.873], [2.235, 1.328, 19.753], [5.858, 3.031, 22.332], [9.672, 3.035, 23.87], [7.232, 3.038, 23.8], [0.612, 10.036, 22.34], [9.674, 6.538, 23.864], [1.557, 2.023, 15.729], [6.026, 1.391, 18.023], [0.831, 8.338, 17.832], [4.455, 2.061, 15.324], [7.141, 1.431, 19.754], [6.953, 4.778, 19.682], [1.985, 6.538, 23.822], [4.429, 3.026, 23.868], [0.614, 3.037, 22.349], [2.003, 4.694, 19.672], [6.389, 8.111, 18.077], [9.998, 4.786, 22.055], [3.696, 6.307, 16.751], [2.021, 8.283, 21.86], [6.596, 9.938, 16.147], [6.039, 4.648, 17.973], [3.629, 4.184, 16.651], [7.269, 8.285, 21.855], [10.062, 6.744, 18.395], [9.996, 8.287, 22.049], [9.125, 8.583, 19.164], [2.024, 4.788, 21.867], [8.527, 8.286, 23.437], [3.277, 1.278, 23.445], [10.063, 2.914, 18.368], [3.13, 6.056, 18.776], [7.271, 4.793, 21.851], [10.277, 1.471, 14.844], [4.428, 10.028, 23.871], [8.642, 0.824, 18.528], [9.674, 10.036, 23.863], [8.524, 1.286, 23.434], [7.268, 1.286, 21.849], [0.86, 1.311, 18.255], [6.012, 6.517, 20.295], [9.997, 1.289, 22.05], [4.741, 1.279, 22.049], [3.451, 10.335, 19.297], [8.367, 3.226, 19.379], [4.746, 4.782, 22.058], [3.277, 8.278, 23.446], [5.98, 3.01, 20.272], [7.765, 1.037, 16.446], [8.524, 4.786, 23.437], [10.28, 10.032, 18.355], [5.859, 10.032, 22.338], [0.721, 3.008, 20.226], [6.374, 10.008, 20.088], [0.86, 10.062, 20.155], [2.021, 1.29, 21.861], [4.745, 8.28, 22.055], [9.604, 10.228, 16.337], [7.234, 6.537, 23.816], [6.761, 2.799, 15.911], [0.615, 6.536, 22.346], [5.864, 6.532, 22.343], [3.28, 4.779, 23.451], [5.216, 3.09, 17.128], [3.159, 3.046, 19.26], [3.57, 8.247, 17.399], [0.856, 6.545, 20.137], [0.346, 3.007, 13.625], [0.189, 9.062, 11.499], [10.247, 8.46, 15.091], [7.084, 7.691, 16.043], [8.83, 6.86, 11.848], [9.239, 7.088, 16.589], [6.086, 2.283, 13.856], [0.686, 10.3, 14.188], [2.436, 8.231, 19.426], [6.465, 6.289, 13.145], [0.432, 4.765, 18.213], [8.23, 1.289, 14.477], [1.063, 5.372, 12.882], [5.211, 4.068, 12.995], [9.628, 7.331, 9.956], [5.336, 6.558, 15.848], [5.063, 9.779, 17.84], [9.479, 2.433, 16.535], [2.762, 3.236, 14.772], [8.278, 7.996, 14.129], [2.144, 9.555, 12.785]]}, "structure_after_r2SCAN": {"cell_angstrom": [10.5, 10.5, 29.0], "elements": "Si O O Si O O O O O O O O O O Si O O O O Si O Si O Si O O O Si O O Si O Si Si O O O O O Si O O Si Si Si Si Si O O O O O O Si Si O O O Si Si Si Si O O O O O O Si Si O O O O Hf O O Hf Hf O O Hf O O O O O Hf Hf O O Hf Hf O O Hf O O O O O Hf O O O Hf Hf Hf O O Hf O O O Hf O O O O O O O O Hf O Hf Hf Hf Hf O O O O O O O O Hf Hf Hf Hf O O O O O Dy Dy O O Dy O Dy O O O O O Ce O Dy O Ce O Dy", "tags": "100111110011010010000000101011011001100100010100000110010011110011111001221221222221111112221121211121212221121212221122112211212111221212221111111111111111111111111", "positions_angstrom": [[6.238, 5.798, 9.556], [6.033, 1.217, 6.164], [3.886, 8.082, 8.48], [5.102, 5.348, 12.393], [3.562, 5.818, 12.826], [1.375, 7.131, 13.683], [10.238, 0.458, 9.554], [7.144, 4.539, 10.049], [4.447, 2.524, 7.89], [1.002, 2.716, 5.127], [9.149, 3.899, 11.739], [7.473, 2.1, 10.8], [8.086, 0.843, 7.85], [1.374, 7.84, 9.55], [3.244, 1.565, 8.42], [6.092, 9.52, 7.696], [4.078, 9.38, 12.624], [9.304, 9.105, 7.899], [6.905, 5.936, 5.892], [1.547, 9.244, 5.731], [5.449, 5.414, 8.143], [9.769, 4.477, 8.36], [0.288, 3.91, 7.259], [2.596, 6.413, 5.854], [2.361, 5.223, 15.165], [10.462, 9.365, 5.452], [7.936, 10.045, 10.098], [6.982, 0.121, 6.866], [7.237, 7.054, 9.38], [5.178, 5.86, 10.82], [2.14, 1.703, 5.742], [9.201, 0.6, 12.03], [7.498, 7.233, 12.69], [4.805, 9.402, 8.667], [7.857, 9.764, 5.798], [9.099, 3.21, 9.104], [6.633, 8.418, 12.029], [8.753, 5.523, 7.669], [1.642, 5.239, 5.256], [2.231, 1.89, 11.384], [5.622, 3.816, 5.991], [9.032, 7.354, 5.835], [8.516, 5.862, 6.105], [7.696, 0.62, 11.339], [4.952, 2.414, 6.34], [10.418, -0.037, 11.104], [9.152, 8.893, 6.263], [4.192, 6.049, 5.834], [2.104, 0.169, 5.19], [2.278, 7.878, 5.149], [9.487, 4.816, 5.244], [2.993, 1.872, 9.97], [1.431, 0.417, 11.543], [5.515, 5.344, 6.507], [2.284, 7.912, 8.231], [3.102, 2.084, 12.701], [2.138, 6.531, 7.409], [2.01, 1.713, 7.378], [8.91, 10.413, 8.83], [2.168, 5.731, 13.652], [0.083, 3.519, 12.377], [8.234, 3.477, 10.455], [3.814, 0.082, 8.258], [1.738, 9.137, 7.334], [10.411, 5.389, 9.525], [6.257, 0.365, 12.087], [5.167, 9.522, 10.208], [0.982, 2.899, 11.182], [5.419, 9.427, 11.784], [0.465, 4.179, 5.669], [3.65, 2.209, 5.392], [7.882, 5.246, 18.961], [6.726, 9.134, 23.502], [1.478, 2.123, 23.52], [6.822, 7.132, 19.454], [1.478, 9.127, 23.507], [3.921, 5.62, 23.568], [1.721, 0.412, 19.478], [5.35, 2.123, 22.028], [9.165, 2.127, 23.566], [6.725, 2.13, 23.496], [0.105, 9.128, 22.036], [9.167, 5.63, 23.559], [0.896, 1.33, 15.688], [5.415, 0.515, 17.825], [0.346, 7.514, 17.484], [3.726, 1.57, 15.266], [6.611, 0.538, 19.46], [6.437, 3.893, 19.391], [1.477, 5.63, 23.518], [3.921, 2.118, 23.563], [0.107, 2.129, 22.045], [1.578, 3.826, 19.355], [5.929, 7.141, 17.744], [9.49, 3.878, 21.75], [3.715, 5.427, 16.856], [1.514, 7.375, 21.556], [6.134, 9.118, 15.938], [5.241, 3.918, 17.788], [2.873, 3.464, 16.804], [6.762, 7.377, 21.551], [9.573, 5.856, 18.092], [9.488, 7.379, 21.744], [8.651, 7.656, 18.871], [1.517, 3.88, 21.563], [8.02, 7.378, 23.133], [2.77, 0.37, 23.141], [9.574, 2.07, 18.1], [2.807, 5.268, 18.873], [6.764, 3.885, 21.547], [9.778, 0.677, 14.601], [3.92, 9.12, 23.566], [8.089, -0.085, 18.247], [9.167, 9.128, 23.559], [8.017, 0.378, 23.13], [6.76, 0.378, 21.544], [0.319, 0.438, 18.027], [5.539, 5.626, 20.002], [9.489, 0.381, 21.746], [4.234, 0.371, 21.744], [2.936, 9.433, 19.035], [7.826, 2.338, 19.052], [4.239, 3.874, 21.753], [2.769, 7.37, 23.142], [5.466, 2.138, 19.966], [7.199, 0.319, 16.162], [8.017, 3.878, 23.133], [9.742, 9.182, 18.098], [5.351, 9.124, 22.033], [0.252, 2.148, 19.94], [5.872, 9.071, 19.756], [0.342, 9.16, 19.876], [1.514, 0.382, 21.556], [4.237, 7.372, 21.75], [9.261, 9.514, 16.074], [6.727, 5.629, 23.512], [6.07, 1.996, 15.811], [0.108, 5.628, 22.041], [5.356, 5.624, 22.038], [2.772, 3.871, 23.146], [4.467, 2.2, 17.078], [2.721, 2.092, 18.978], [3.177, 7.304, 17.263], [0.337, 5.637, 19.821], [-0.083, 2.446, 13.581], [-0.1, 8.888, 11.325], [10.137, 7.75, 15.108], [6.747, 6.913, 15.666], [8.644, 6.686, 11.712], [8.831, 6.208, 16.271], [5.29, 1.899, 13.691], [0.447, 9.635, 13.95], [1.92, 7.359, 19.18], [6.318, 6.189, 13.173], [-0.001, 3.889, 17.884], [7.745, 0.557, 14.277], [1.057, 4.664, 13.034], [5.362, 3.81, 12.75], [9.502, 7.244, 9.876], [5.112, 5.593, 15.573], [4.628, 8.871, 17.627], [8.891, 1.667, 16.306], [1.959, 2.776, 14.914], [8.203, 7.688, 14.054], [1.91, 8.86, 12.53]]}, "notes_on_the_results": {"known_limit": "Where our DFT code holds a lanthanide's 4f shell in the core, it uses pslibrary's PAW files with an added f projector. That projector was set by agreement with VASP, so a repeat in VASP isn't wholly independent. "}, "run_times": ["melt and quench of 2 cells with the learned potential PET-MAD, 64 runs (165 atoms): 2,135 to 6,013 s each on 4 vCPUs (AMD EPYC, Intel Xeon).", "r²SCAN relaxation in our DFT code, 128 runs (165 atoms): 300 to 4,334 s each on 16 vCPUs (AMD EPYC, Intel Xeon).", "HSE06 single point in our DFT code, 4 runs (165 atoms): 596 to 1,143 s each on 16 vCPUs (AMD EPYC, Intel Xeon)."]}